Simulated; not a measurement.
{"formula": "Ba2CuWO6", "space_group": "I4/mmm", "property": "relaxed structure and formation energy", "method": {"name": "r²SCAN", "program": "dft", "known_error": "On oxides and halides in our tests, it missed measured formation enthalpies by 0.07 eV per atom and volumes by 1% on average. Its competing phases and elements may have used one too. Put on one zero, their energies agreed within 0.13 meV per atom in nine of ten, but about one magnetic run in fifty ended in another state."}, "notes": ["A learned potential took the relaxation's first steps, and DFT finished it. No distortion of lower symmetry was looked for, except any that an order of spins or orbitals brings, so the crystal may be unstable against one.", "The values with spin–orbit coupling rest on a further run, with no atom moved and the spins started along c. All the others leave it out.", "The hull is built from a list of measured and predicted phases of these elements, in the same method. Most of those were relaxed by a learned potential and then loosely by DFT, which in a few left the potential's cell as it was.", "In our tests the cohesive energies of 22 transition metals missed by 0.4 eV per atom on average, and a compound carries its elements' errors in proportion.", "A label such as O1 counts that element's sites, in the structure's order.", "The formation energy is relative to bcc Ba, fcc Cu, bcc W and O₂ molecules.", "Our list of phases has no other structure of this formula, so none was compared.", "Its gap is called direct or indirect in the zone of the magnetic cell, which is twice as large as the crystal's primitive cell and folds its bands.", "r²SCAN can choose the wrong magnetic order, or give one to a crystal that really has none."], "caution": "Some of these results are doubtful; see the notes after them.", "values": {"formation_energy_eV_per_atom": -2.503, "energy_above_hull_meV_per_atom": 12, "cohesive_energy_eV_per_atom": 5.8, "band_gap_eV": 1.4, "gap_is_direct": false, "least_direct_gap_eV": 1.43, "density_g_per_cm3": 7.61, "volume_Å3_per_atom": 13.49, "magnetic_order": "antiferromagnetic", "kind_of_order_is_decided_in_this_method": true, "net_moment_μB_per_formula_unit": 0.0, "formation_energy_with_spin_orbit_eV_per_atom": -2.498, "band_gap_with_spin_orbit_eV": 1.4, "dimensions_of_bonding": 3, "is_polar": false, "nearest_neighbours_Å": {"W–O": 1.91, "Cu–O": 1.99, "Ba–O": 2.78}, "neighbours": {"Ba": "12 O (4 at 2.78 and 8 at 2.94 Å) [BaO₁₂ cuboctahedron]", "Cu": "6 O (4 at 1.99 and 2 at 2.48 Å) [CuO₆ octahedron, uneven bonds]", "W": "6 O (2 at 1.91 and 4 at 1.93 Å) [WO₆ octahedron]", "O1": "1 W at 1.91 Å, 1 Cu at 2.48 Å (W–O–Cu 180°) and 4 Ba at 2.78 Å", "O2": "1 W at 1.93 Å, 1 Cu at 1.99 Å (W–O–Cu 180°) and 4 Ba at 2.94 Å"}, "shortest_distances_of_other_pairs_Å": {"Ba–Cu": 3.54, "Ba–W": 3.54, "Ba–Ba": 3.92, "Cu–W": 3.92}, "lowest_mixture_of_other_formulas": [{"formula": "Ba2WO5", "space_group": "Pnma", "share_of_atoms": 0.8, "formation_energy_eV_per_atom": -2.951, "structure_is_from": "the Materials Project"}, {"formula": "CuO", "space_group": "C2/c", "share_of_atoms": 0.2, "formation_energy_eV_per_atom": -0.771, "structure_is_from": "the Materials Project"}], "energy_above_that_mixture_meV_per_atom": 12}, "measured": ["Measured at an unlisted temperature, in space group I4/m: a = 5.564 Å and c = 8.636 Å (Iwanaga et al., Journal of Solid State Chemistry 147, 291, 1999; COD 1521256). The relaxed volume is 0.9% larger. The relaxed crystal is more symmetric than the measured one: its cell's shape differs by strains of up to 1.5%, and its atoms are displaced by up to 0.13 Å.", "The measured magnetic order is antiferromagnetic, in a columnar pattern, k = (0, 1/2, 1/2), at low temperature, for the crystal whose published structure has space group I4/m (quoted by Mustonen et al., arXiv:1812.05619, 2018).", "The measured Néel temperature is 28 K, by muon spin rotation, on a powder, for the crystal whose published structure has space group I4/m (quoted by Vasala et al., Physical Review B, 2014).", "A real order can be non-collinear, or repeat over a longer distance than any of the few arrangements that are calculated.", "Measured on Ba2CuWO6 (I4/m): volume 13.37 Å³/atom (diffraction)."], "structure": {"cell": {"a": 5.539, "c": 8.792}, "sites": [["Ba", "4d", 0, 0.5, 0.25], ["Cu", "2a", 0, 0, 0], ["W", "2b", 0, 0, 0.5], ["O", "4e", 0, 0, 0.2824], ["O", "8h", 0.2535, 0.2535, 0]], "relaxed_in": "r²SCAN", "before_relaxation": {"source": "a measured one from the Crystallography Open Database", "space_group": "I4/m", "cell": {"a": 5.564, "c": 8.636}, "sites": [["Ba", "4d", 0, 0.5, 0.25], ["Cu", "2a", 0, 0, 0], ["W", "2b", 0, 0, 0.5], ["O", "4e", 0, 0, 0.28], ["O", "8h", 0.238, 0.272, 0]]}}, "notes_on_the_results": {"notes": ["The crystal's relaxation began in space group I4/m with 10 atoms in the primitive cell, and ended within 0.03 Å of the higher symmetry of space group I4/mmm.", "Through its 12 O, Ba shares faces with 6 Ba, 4 Cu and 4 W, and corners with 12 Ba. Through its 6 O, Cu shares faces with 8 Ba, and corners with 6 W. Through its 6 O, W shares faces with 8 Ba, and corners with 6 Cu.", "The relaxed crystal is itself among the listed phases, one from the Materials Project, and the Materials Project or the COD lists a sample in its space group.", "Without a U, the gap in r²SCAN of a compound with moments on an open d shell can be several times too narrow."]}, "run_times": {"relaxation_and_ground_state": ["r²SCAN single point, 4 runs: from 7 s (10 atoms, 128 k-points, light settings) to 19 s (20 atoms, 64 k-points, spin-polarised, light settings) on 4 vCPUs (AMD EPYC), summing to 48 s.", "r²SCAN single point, 3 runs (spin-polarised): from 9 s (10 atoms, 8×8×8 k-mesh) to 9 s (20 atoms, 64 k-points, light settings) on 16 vCPUs (AMD EPYC), summing to 27 s.", "r²SCAN relaxation, 4 runs (spin-polarised): from 7 s (10 atoms, 300 k-points, 2 steps) to 29 s (20 atoms, 168 k-points, 2 steps) on 16 vCPUs (AMD EPYC), summing to 71 s.", "r²SCAN single point with band energies, 4 runs (20 atoms, spin-polarised): from 12 s (24 k-points, bands at 14 k-points) to 42 s (168 k-points, bands at 91 k-points) on 16 vCPUs (AMD EPYC), summing to 2.0 min.", "r²SCAN+SOC single point with band energies (20 atoms, 24 k-points, bands at 14 k-points): 77 s on 16 vCPUs (AMD EPYC).", "Together these used 82 vCPU-minutes."]}}